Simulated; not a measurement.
{"formula": "La3PuO6", "space_group": "R-3", "property": "orbital make-up of the electronic states", "method": {"name": "r²SCAN+U (U = 1 eV on Pu), with Löwdin's projections of the states", "program": "dft", "known_error": "We haven't tested it with a U on an f shell, and without a U another choice of orbitals often changes a share by 10 to 60% of itself, and typically moves a centre by 0.1 eV, or by 0.3 for an early metal's d and 0.7 for a metal's p."}, "notes": ["The DFT code projects the states on free atoms' orbitals, made orthogonal by Löwdin's method, and our own script averages over energy, so counts and shares are approximate.", "A shell's centre is the mean energy of the middle 80% of its filled states, over all its element's atoms, and its marks are the means around their 10% and 90% points. Its count includes its share of the bonds, so a formally empty shell has one too.", "What a shell has below the lowest energy that is counted, as in the 2s bands of N, O and F, is left out, so its count can be short.", "Energies are from the valence-band top, and states are counted down to −12 eV. A shell may have gaps between its marks, so its centre is a mean and needn't be a level. Weight in a distant band can pull a mark far out, and the centre too.", "The U lowers the filled states of the shell that it acts on and raises the empty ones, so these figures depend on its size.", "In reality the 5f states of Pu are much changed by spin–orbit coupling and by correlation, which are left out, so their figures are only a rough guide.", "The shares of the highest filled and the lowest empty state are means over any states that are degenerate with them. Those within 0.3 eV can differ, since a flatter band nearby can outweigh that state.", "The d shells of La and Pu are wide enough to take in part of the neighbours' states, so their weight in the filled states can be too high.", "The f shell of La is empty in the free atom, so its count is mixed in from other states, and its weight in the filled states depends much on the projection.", "r²SCAN puts the empty f levels of La too low, so their share of the lowest empty states can be too high.", "The remaining notes are on the crystal's structure and ground state.", "With spin–orbit coupling a gap in r²SCAN+U is usually too narrow, so it needn't be nearer the real one than the gap without.", "r²SCAN+U can choose the wrong magnetic order, or give one to a crystal that really has none."], "caution": "Some of these results are doubtful; see the notes after them.", "structure": {"cell": {"a": 10.217, "c": 12.01}, "sites": [["La", "18f", 0.0372, 0.2654, 0.2111], ["Pu", "3a", 0, 0, 0], ["Pu", "3b", 0, 0, 0.5], ["O", "18f", 0.0275, 0.1849, 0.871], ["O", "18f", 0.0291, 0.2182, 0.4058]], "relaxed_in": "r²SCAN+U (U = 1 eV on Pu)", "starting_structure": "a calculated one from the Alexandria database"}, "values": {"filled_shells": {"La 5d": {"electrons_per_atom": 1.2, "centre_eV": -4.6, "lower_mark_eV": -5.3, "upper_mark_eV": -3.7}, "La 4f": {"electrons_per_atom": 0.2, "centre_eV": -3.88, "lower_mark_eV": -4.9, "upper_mark_eV": -2.8}, "Pu 6d": {"electrons_per_atom": 1.2, "centre_eV": -4.69, "lower_mark_eV": -5.3, "upper_mark_eV": -3.9}, "Pu 5f": {"electrons_per_atom": 5.2, "centre_eV": -0.9, "lower_mark_eV": -3.2, "upper_mark_eV": -0.1}, "O 2p": {"electrons_per_atom": 4.8, "centre_eV": -4.19, "lower_mark_eV": -5.2, "upper_mark_eV": -3.3}}, "shares_within_0.3_eV_of_the_valence_band_top_percent": {"Pu 5f": 94, "O 2p": 3, "La 5d": 2, "La 4f": 1, "the rest": 1}, "shares_within_0.3_eV_of_the_conduction_band_bottom_percent": {"La 4f": 18, "Pu 6d": 10, "O 2p": 4, "La 5d": 4, "Pu 5f": 1, "the rest": 62}, "shares_of_the_highest_filled_state_percent": {"Pu 5f": 93, "O 2p": 3, "La 5d": 3, "La 4f": 1, "the rest": 1}, "shares_of_the_lowest_empty_state_percent": {"La 4f": 15, "Pu 6d": 10, "O 2p": 3, "La 5d": 3, "the rest": 68}, "other_spins_edge_below_the_valence_band_top_eV": 3.1, "other_spins_edge_above_the_conduction_band_bottom_eV": 0.14, "top_and_bottom_have_opposite_spins": false}, "ground_state": {"method": "r²SCAN+U", "program": "dft", "energy_above_hull_meV_per_atom": 16, "magnetic_order": "ferromagnetic", "kind_of_order_is_decided_in_this_method": false}, "notes_on_the_results": {"notes": ["The rest of the states lies in shells that aren't named, such as most elements' outer s, or in no orbital, as between the atoms. At the conduction-band bottom it is so large that the named shells are a poor description. Most metals' empty p shells aren't projected on, so their neighbours' counts and shares take in part of that weight.", "The remaining notes are on the crystal's structure and ground state.", "The ground state's moments on plutonium are the spins alone, without the orbital moments that spin–orbit coupling brings. The real moments on plutonium, and their order, may be quite different, or they may vanish.", "The magnetic order is undecided, since the lowest states are too close to rank with confidence.", "The gap depends on the order: in r²SCAN+U and on the same k-points, another state, with opposed spins and no net moment, has a gap that is 0.07 eV wider.", "The electrons with a U may settle in several states, and this is the lowest that a search found in this cell."]}, "run_times": {"this_property": ["r²SCAN+U single point with density of states (20 atoms, 4×4×4 k-mesh, 8×8×8 k-mesh for the density of states, spin-polarised): 5.2 min on 16 vCPUs (Intel Xeon)."]}}